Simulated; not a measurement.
{"formula": "NiPd3As8", "space_group": "R-3", "property": "electric field gradients and quadrupole couplings", "method": {"name": "r²SCAN", "program": "our DFT code", "known_error": "In our tests on 74 crystals, 83 quadrupole couplings of various elements lay typically 10% from the measured ones, and within 25% four times in five, though small ones can be far off."}, "notes": ["The gradients are for atoms at rest. Vzz is the tensor's principal value of largest size. A coupling is the size of eQVzz/h, for the isotope's tabulated quadrupole moment Q (Stone, IAEA, INDC(NDS)-0833, 2021). A site's number counts its element's sites in the structure's order.", "The gradient at Ni is less sure than the known error says. In our repeats of gradients over 0.3 × 10²¹ V/m² that passed our other checks, our DFT code's and VASP's sizes differed by over a quarter at 17 of 48 sites of Ni and 12 of 44 of Ir, against 4% of all others."], "caution": "Some of these results are doubtful; see the notes after them.", "values": {"sites": {"Ni": {"Vzz_1e21_V_per_m2": -2.33, "asymmetry": 0.0, "isotope": "61Ni", "quadrupole_coupling_size_MHz": 9.11, "highest_NQR_line_MHz": 4.55}, "Pd": {"Vzz_1e21_V_per_m2": null}, "As1": {"Vzz_1e21_V_per_m2": 6.25, "asymmetry": 0.0, "Vzz_axis": "along c (towards a neighbouring As)", "isotope": "75As", "quadrupole_coupling_size_MHz": 47.0, "highest_NQR_line_MHz": 23.5}, "As2": {"Vzz_1e21_V_per_m2": 5.29, "asymmetry": 0.29, "Vzz_axis": "towards a neighbouring As", "isotope": "75As", "quadrupole_coupling_size_MHz": 39.8, "highest_NQR_line_MHz": 20.2}}}, "structure": {"cell": {"a": 8.425, "c": 10.34}, "sites": [["Ni", "3a", 0, 0, 0], ["Pd", "9e", 0.5, 0, 0], ["As", "6c", 0, 0, 0.3841], ["As", "18f", 0.0112, 0.2484, 0.8758]], "relaxed_in": "r²SCAN", "starting_structure": "a guess, made by putting other elements into another crystal's structure, and relaxing or resizing it with learned potentials"}, "ground_state": {"method": "r²SCAN", "program": "our DFT code", "energy_above_hull_meV_per_atom": 12, "magnetic_order": "none"}, "notes_on_the_results": {"notes": ["In 10²¹ V/m², Vzz comes out as −2.71 (asymmetry 0.44) at Pd. That isn't given as a value, since it's what is left of large parts that cancel, on which our codes have disagreed.", "By Löwdin's projections, As1's p orbital along the axis of Vzz holds 1.01 electrons, and the two across it 1.20 each on average; As2's p orbital along the axis of Vzz holds 1.01 electrons, and the two across it 1.20 each on average. These counts move charge from anions to cations, so they compare only between sites with like neighbours, and to about 0.03 electron. In our tests an imbalance of under 0.2 electron followed the gradient poorly.", "At Ni, a coarser mesh of k-points may change the gradient by up to a quarter, or by 0.04 × 10²¹ V/m² where it is small."]}, "run_times": {"this_property": ["Our DFT code, r²SCAN single point with electric field gradients, 2 runs (12 atoms): 13 s (432 k-points) and 25 s (1,024 k-points) on 16 vCPUs (AMD EPYC).", "Our DFT code, r²SCAN single point (12 atoms, 432 k-points): 22 s on 16 vCPUs (AMD EPYC).", "Together these used 16 vCPU-minutes."]}}